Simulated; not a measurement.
{"material": "amorphous Sn₄₂Ga₃₅Zn₂₃ oxide", "family": "amorphous oxide semiconductors", "design": {"base": "Sn", "second": "Zn", "second_percent": 23, "third": "Ga", "third_percent": 35, "fourth": null, "fourth_percent": 0}, "nominal_atomic_percent": {"Ga": 13.49, "O": 61.46, "Sn": 16.18, "Zn": 8.86}, "method": "The learned potential PET-MAD-S 1.6 cooled 6 melts of about 101 atoms (starting temperature 3200 to 3600 K) at 69 to 78 K/ps, with its pressure corrected to DFT's, to 45% of their starting temperature, and then to 300 K in a few ps. r²SCAN+rVV10 then relaxed each glass's atoms and volume at 0 K. Springs kept the hot anions from pairing. So fast a quench leaves more disorder than a real glass has, and the composition may really crystallise or unmix. VASP then calculated the cells in r²SCAN+rVV10 at one k-point, without spin. A cell counts as relaxed if no force is over 0.15 eV/Å. A learned potential proposes how the ions follow a strain or a field, and directions in which it slides are pinned. That can leave one cell's modulus a fifth too high. The moduli are Voigt's averages, an upper bound. Neighbours are counted within 1.32 times the cation's usual distance to its three nearest anions, and their means are over the cations. The mean bond length averages each kind of bond's median. The formation energy is from the elements' crystals and molecules, whose runs had their own cutoff and k-meshes, with no correction. The electrons' responses are plain r²SCAN's. ε∞ is from our DFT code, by perturbation theory on a 3×3×3 mesh, with the cells as VASP had relaxed them. The ions' part of κ is VASP's, with Born charges from a finite field at one k-point. The spectrum is VASP's, of independent electrons on a 3×3×3 mesh, with the empty bands raised by HSE06's shift. Tauc's line is fitted where α is 30,000 to 200,000 per cm, and no gap is given where it ends well below the cells' lowest transitions. The index is at 633 nm, from our DFT code's ε∞, with that spectrum's dispersion.", "check_against_measurements": {"summary": "Against measurements on dense films and bulk glasses of oxides and oxynitrides, this method's mean error, and its root-mean-square error in a change, were: density 1% low and 5% (45 cases); Young's modulus 18% low and 21% (29 cases); index 1% high and 3% (34 cases); dielectric constant κ 3% low and 37% (76 cases); Tauc gap 13% low and 23% (31 cases, and 1 with no value). Over amorphous materials of all sorts, they were 1% high and 2% for 50 bond lengths, and 1% high and 13% for 53 coordination numbers. No formation energy or thermal conductivity was compared. Those cases had ε∞ from VASP's finite field at one k-point, so the index and κ with our DFT code's ε∞ haven't been compared with measurements.", "properties": {"density": {"bar": "met", "least_change_taken_as_resolved": "12%"}, "Young's modulus": {"bar": "missed, with an error in a change of 21% (23% among films), against a bar of 11% and 64% for predicting no change", "least_change_taken_as_resolved": "26%"}, "refractive index": {"bar": "missed, with an error in a change of 4.1% among films, against a bar of 3.5% and 19% for predicting no change", "least_change_taken_as_resolved": "7%"}, "dielectric constant κ": {"bar": "missed, with an error in a change of 37% (45% among films), against a bar of 15% and 90% for predicting no change", "least_change_taken_as_resolved": "57%"}, "mean bond length": {"bar": "missed, with an error in a change of 2.7% among films, against a bar of 2% and 22% for predicting no change", "least_change_taken_as_resolved": "4%"}, "mean coordination number": {"bar": "missed, with an error in a change of 13% (15% among films), against a bar of 10% and 69% for predicting no change", "least_change_taken_as_resolved": "17%"}}}, "density_g_per_cm3": {"mean": 5.996, "standard_error": 0.054, "cells": 6}, "youngs_modulus_gpa": {"mean": 116.562, "standard_error": 5.37, "cells": 6}, "refractive_index": {"mean": 2.055, "standard_error": 0.015, "cells": 4}, "static_dielectric_constant": {"mean": 13.561, "standard_error": 0.506, "cells": 4}, "mean_coordination": {"mean": 5.077, "standard_error": 0.048, "cells": 6}, "mean_bond_length_angstrom": {"mean": 1.995, "standard_error": 0.005, "cells": 6}, "formation_energy_ev_per_atom": {"mean": -1.81, "standard_error": 0.004, "cells": 6}, "reuss_lower_bound_on_youngs_modulus_gpa": 108.974, "neighbours": {"Ga": {"O": {"number": 4.561, "median_distance_angstrom": 1.892}}, "O": {"Ga": {"number": 1.003, "median_distance_angstrom": 1.892}, "Sn": {"number": 1.52, "median_distance_angstrom": 2.062}, "Zn": {"number": 0.662, "median_distance_angstrom": 1.999}}, "Sn": {"O": {"number": 5.786, "median_distance_angstrom": 2.062}}, "Zn": {"O": {"number": 4.574, "median_distance_angstrom": 1.999}}}, "notes_on_the_results": {"remarks": ["HSE06's highest filled and lowest empty levels at Γ, which may be a defect's, lie 2.69, 2.65, 2.59, 2.39 eV apart in the cells. It puts the six levels on each side of the gap 1.19 eV further apart, on average, than r²SCAN does.", "No Tauc gap is given, since the fitted line ends below the cells' lowest transitions.", "The cells' own indices are 2.044, 2.097, 2.033, 2.044, and those cells' mean density is 6.009 g/cm³."]}, "run_times": ["r²SCAN response to a field in our DFT code, 4 runs (101 to 104 atoms): 28 to 32 s each on one H100."]}